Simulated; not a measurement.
{"formula": "C10H11NO4", "space_group": "P-1", "property": "orbital make-up of the electronic states", "method": {"name": "r²SCAN+rVV10, with Löwdin's projections of the states", "program": "our DFT code", "known_error": "In our tests on 61 crystals, our DFT code and VASP agreed within 0.05 eV on a centre and 1 point on a share nine times in ten, but another choice of orbitals often changes a share by 10 to 60% of itself, and typically moves a centre by 0.1 eV, or by 0.3 for an early metal's d and 0.7 for a metal's p."}, "notes": ["Our DFT code projects the states on free atoms' orbitals, made orthogonal by Löwdin's method, and our own script averages over energy, so counts and shares are approximate.", "A shell's centre is the mean energy of the middle 80% of its filled states, over all its element's atoms, and its marks are the means around their 10% and 90% points. Its count includes its share of the bonds, so a formally empty shell has one too.", "What a shell has below the lowest energy that is counted, as in the 2s bands of N, O and F, is left out, so its count can be short.", "Energies are from the valence-band top, and states are counted down to −12 eV. A shell may have gaps between its marks, so its centre is a mean and needn't be a level. Weight in a distant band can pull a mark far out, and the centre too.", "The shares of the highest filled and the lowest empty state are means over any states that are degenerate with them. Those within 0.3 eV can differ, since a flatter band nearby can outweigh that state.", "The rest of the states lies in shells that aren't named, such as most elements' outer s, or in no orbital, as between the atoms.", "The remaining notes are on the crystal's structure and ground state.", "In a crystal of molecules, the gap in r²SCAN+rVV10 was typically 35 to 45% narrower than by G₀W₀ in our tests."], "structure": {"cell": {"a": 6.472, "b": 7.012, "c": 10.397, "alpha": 95.39, "beta": 92.74, "gamma": 97.31}, "sites": [["C", "2i", 0.0515, 0.2744, 0.0367], ["C", "2i", 0.228, 0.2088, 0.7571], ["C", "2i", 0.2254, 0.861, 0.667], ["C", "2i", 0.2357, 0.0564, 0.6479], ["C", "2i", 0.23, 0.7241, 0.5625], ["C", "2i", 0.2504, 0.1146, 0.5235], ["C", "2i", 0.2487, 0.7865, 0.4403], ["C", "2i", 0.2586, 0.98, 0.4185], ["C", "2i", 0.268, 0.2836, 0.9872], ["C", "2i", 0.4277, 0.2256, 0.0814], ["H", "2i", 0.0034, 0.1325, 0.0688], ["H", "2i", 0.0613, 0.6986, 0.0386], ["H", "2i", 0.0514, 0.3835, 0.1187], ["H", "2i", 0.2127, 0.8152, 0.763], ["H", "2i", 0.2208, 0.5727, 0.577], ["H", "2i", 0.2558, 0.266, 0.5094], ["H", "2i", 0.2735, 0.0231, 0.3219], ["H", "2i", 0.318, 0.4261, 0.9568], ["H", "2i", 0.3804, 0.0792, 0.1067], ["H", "2i", 0.4423, 0.3256, 0.1693], ["H", "2i", 0.4204, 0.771, 0.9601], ["O", "2i", 0.1955, 0.3723, 0.7409], ["O", "2i", 0.2612, 0.1446, 0.8714], ["O", "2i", 0.2451, 0.4725, 0.3493], ["O", "2i", 0.3032, 0.7028, 0.2256], ["N", "2i", 0.2657, 0.6438, 0.3306]], "relaxed_in": "r²SCAN+rVV10", "starting_structure": "a measured one from the Crystallography Open Database"}, "values": {"filled_shells": {"C 2p": {"electrons_per_atom": 2.8, "centre_eV": -3.87, "lower_mark_eV": -8.5, "upper_mark_eV": -0.6}, "H 1s": {"electrons_per_atom": 0.7, "centre_eV": -4.43, "lower_mark_eV": -9.9, "upper_mark_eV": -1.6}, "O 2p": {"electrons_per_atom": 4.4, "centre_eV": -2.87, "lower_mark_eV": -7.5, "upper_mark_eV": -0.4}, "N 2p": {"electrons_per_atom": 1.9, "centre_eV": -7.2, "lower_mark_eV": -8.0, "upper_mark_eV": -5.7}}, "shares_within_0.3_eV_of_the_valence_band_top_percent": {"C 2p": 51, "O 2p": 46, "H 1s": 1, "the rest": 2}, "shares_within_0.3_eV_of_the_conduction_band_bottom_percent": {"O 2p": 42, "C 2p": 33, "N 2p": 22, "the rest": 2}, "shares_of_the_highest_filled_state_percent": {"O 2p": 54, "C 2p": 43, "H 1s": 1, "the rest": 2}, "shares_of_the_lowest_empty_state_percent": {"O 2p": 42, "C 2p": 33, "N 2p": 23, "the rest": 2}}, "ground_state": {"method": "r²SCAN+rVV10", "program": "our DFT code", "energy_above_hull_meV_per_atom": 304, "magnetic_order": "none"}, "notes_on_the_results": {"notes": ["The remaining notes are on the crystal's structure and ground state.", "Its volume ends 7% smaller than in the measured structure from which it began. The calculation leaves out thermal and zero-point expansion."]}, "run_times": {"this_property": ["Our DFT code, r²SCAN+rVV10 single point with density of states (52 atoms, 48 k-points, 432-point k-mesh for the density of states): 2.4 min on 16 vCPUs (Intel Xeon)."]}}